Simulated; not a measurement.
{"formula": "YTl", "space_group": "Pm-3m", "property": "electron–phonon coupling and superconductivity", "method": {"name": "Harmonic phonons and their coupling to the electrons by linear response in r²SCAN, without spin–orbit coupling, and then the isotropic Eliashberg equations, with an assumed μ* of 0.13, the conventional value (arXiv:cond-mat/9604124), which we take at the phonons' root mean square energy", "program": "dft", "known_error": "In our tests on 39 superconductors it gave 0.3 to 5.5 times the measured transition temperature, and typically 1.3 times, on 20 its λ was typically 1.5 times the value inferred from experiment, and a few metals that hardly superconduct, or don't, got transitions of up to 12 K."}, "notes": ["The mesh of phonons stands for a supercell 16 Å wide. The electrons' smearing of 0.4 eV, with which the phonons were calculated, can hide a weak charge-density wave. For the sums over the Fermi surface, the phonons and their coupling were interpolated onto a much denser mesh.", "The anisotropic transition temperature is from equations that let the gap vary over the Fermi surface, and follow the density of states away from the Fermi level.", "Spin–orbit coupling is left out, which may matter with Tl.", "A transition temperature of zero means that none was found down to 0.1 K.", "The remaining notes are on the crystal's structure and ground state.", "A real form can lie above another if it is made at high pressure or temperature. DFT can also misrank two forms, as r²SCAN puts rutile above anatase, and hcp Co above bcc."], "values": {"electron_phonon_coupling_lambda": 0.34, "lambda_by_the_element_that_moves": {"Y": 0.13, "Tl": 0.21}, "three_lowest_branches_share_of_lambda_percent": 65, "most_strongly_coupled_share_of_the_zone_that_gives_half_of_lambda_percent": 33, "superconducting_temperature_K": 0.0, "superconducting_temperature_at_other_mu_star_K": {"0.10": 0.12, "0.16": 0}, "superconducting_temperature_anisotropic_K": 0.28, "sommerfeld_coefficient_with_phonon_enhancement_mJ_per_K2_per_mol_of_formula_units": 4.2, "states_of_both_spins_at_fermi_level_per_eV_per_atom": 0.67, "plasma_energy_eV": 4.3, "root_mean_square_fermi_speed_1e6_m_per_s": 0.53, "coupling_weighted_logarithmic_mean_phonon_energy_meV": 8.1, "coupling_weighted_root_mean_square_phonon_energy_meV": 10, "lambda_times_mean_square_phonon_energy_meV2": 37, "phonon_energy_below_which_half_of_lambda_lies_meV": 7.3, "highest_phonon_energy_meV": 20}, "structure": {"cell": {"a": 3.782}, "sites": [["Y", "1a", 0, 0, 0], ["Tl", "1b", 0.5, 0.5, 0.5]], "relaxed_in": "r²SCAN", "starting_structure": "a measured one from the Crystallography Open Database"}, "ground_state": {"method": "r²SCAN", "program": "dft", "energy_above_hull_meV_per_atom": 30, "magnetic_order": "none"}, "notes_on_the_results": {"notes": ["With an eighth of the points on the mesh for the Fermi surface, λ comes out 2% higher. The full mesh's density of states is within 3% of the converged one. The phonons' own mesh wasn't refined. At q = (0.5, 0, 0) and q = (0.5, 0.5, 0) in the reciprocal axes of the cell that is given, where a distortion would double the primitive cell, the phonons are merely interpolated, so an instability there could be missed.", "The remaining notes are on the crystal's structure and ground state.", "The crystal lies 30 meV per atom above another structure of this formula, one built by analogy with a form of YAl, in space group Cmcm."]}, "run_times": {"this_property": ["r²SCAN single point (2 atoms, 256 k-points): 5 s on 4 vCPUs (Intel Xeon).", "r²SCAN relaxation, 2 runs (2 atoms, 2 steps): 9 s (13×13×13 k-mesh) and 11 s (4,000 k-points) on 4 vCPUs (Intel Xeon).", "r²SCAN DFPT electron–phonon coupling with its ground state, Boltzmann resistivity and Eliashberg equations (2 atoms, 1,458 k-points, 54-point q-mesh, 21,296-point fine k- and q-mesh): 2.9 min on 16 vCPUs (Intel Xeon).", "Together these used 48 vCPU-minutes."]}}